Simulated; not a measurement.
{"formula": "K4Nb2S11", "space_group": "Pca2_1", "property": "a calculation that gave no result", "of": "relaxed structure and ground state", "method": {"name": "r²SCAN", "program": "ABINIT 10.8.3", "in_general": "The crystal is relaxed with density functional theory in ABINIT, a plane-wave PAW code, using r²SCAN, a meta-GGA functional, with spin. DFT starts from a learned potential's guess (PET-MAD or PET-OMat) where that lies near the starting structure, and from the starting structure too where the guess goes far. A few collinear magnetic orders are tried wherever a moment survives, and the relaxation keeps the starting symmetry unless such an order lowers it. All this is at 0 K, for perfectly ordered crystals, without zero-point energy, spin–orbit coupling, a Hubbard U or long-range dispersion forces. ABINIT's PAW files are the JTH set, which was made with PBE."}, "notes": ["Its times may leave out other runs that it had begun."], "structure": {"relaxed_in": null, "starting_structure": "a measured one from the Crystallography Open Database", "before_relaxation": {"space_group": "Pca2_1", "cell": {"a": 13.107, "b": 7.471, "c": 17.966}, "sites": [["K", "4a", 0.0452, 0.2098, 0], ["K", "4a", 0.0868, 0.179, 0.2975], ["K", "4a", 0.2196, 0.805, 0.1467], ["K", "4a", 0.2297, 0.6535, 0.8939], ["Nb", "4a", 0.0589, 0.259, 0.7413], ["Nb", "4a", 0.1165, 0.2082, 0.5527], ["S", "4a", 0.0139, 0.4718, 0.6401], ["S", "4a", 0.019, 0.0261, 0.6455], ["S", "4a", 0.0513, 0.7569, 0.9962], ["S", "4a", 0.0571, 0.4064, 0.4484], ["S", "4a", 0.084, 0.744, 0.3036], ["S", "4a", 0.0963, 0.5806, 0.7279], ["S", "4a", 0.1587, 0.0143, 0.7973], ["S", "4a", 0.179, 0.2597, 0.8488], ["S", "4a", 0.1853, 0.9848, 0.4884], ["S", "4a", 0.2408, 0.4174, 0.0695], ["S", "4a", 0.2427, 0.2385, 0.656]]}}, "notes_on_the_results": {"notes": ["Our own script stopped ABINIT's run of band energies, because its log had been silent for 30 minutes. But ABINIT logs only the first k-point of such a run, so it was probably still working. That is listed as an error, though the stop was ours."]}, "run_times": {"this_calculation": ["The learned potential PET-MAD, first guess at the structure, which DFT may not use (68 atoms): 13 s on 4 vCPUs (Intel Xeon).", "ABINIT, r²SCAN single point (68 atoms, 4 k-points, spin-polarised, light settings): 29 min on 32 vCPUs (Intel Xeon).", "ABINIT, r²SCAN single point (68 atoms, 12 k-points): 35 min on 16 vCPUs (AMD EPYC).", "The learned potential PET-OMat, finite-difference Hessian to precondition DFT's relaxation (68 atoms): 17 s on 4 vCPUs (Intel Xeon).", "ABINIT, r²SCAN relaxation (68 atoms, 4 k-points, 4 steps): 87 min on 16 vCPUs (AMD EPYC).", "ABINIT, r²SCAN single point with band energies, unfinished, 2 runs (68 atoms): 59 min (6 k-points) and 67 min (12 k-points) on 16 vCPUs (AMD EPYC).", "Together these used 81 vCPU-hours."]}}